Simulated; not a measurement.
{"formula": "Ba4N2F", "space_group": "R-3m", "property": "one free layer's structure and bands, and the energy to peel it off the crystal", "method": {"name": "r²SCAN+rVV10", "program": "dft", "known_error": "In our tests its exfoliation energies lay within the wide scatter of measurements for three crystals and 35% under the one measurement for a fourth, and of gapless layers only graphene has been compared, whose work function it put 0.3 eV too low."}, "notes": ["Those differ slightly, which adds to the error of any difference between the runs, and can by itself fail a check.", "The layer's values leave out spin–orbit coupling.", "The layer was relaxed with about 14 Å of vacuum between its images, keeping its symmetry, and wasn't tested for distortions or unstable vibrations. Its cell is converged to about 0.3% by its stress, with any steps made between relaxations in fixed cells.", "The space group and the ground state are the bulk crystal's, as are the sizes of the errors in the later notes, though their warnings about the method hold for the layer too."], "caution": "Some of these results are doubtful; see the notes after them.", "structure": {"free_layer": {"layer_group_in_its_standard_setting": "p-3m1", "cell": {"a": 3.95, "b": 3.95, "gamma": 120.0}, "columns": ["element", "x", "y", "height_Å"], "atoms": [["Ba", 0.0, 0.0, -4.739], ["Ba", 0.3333, 0.6667, -1.743], ["Ba", 0.6667, 0.3333, 1.743], ["Ba", 0.0, 0.0, 4.739], ["N", 0.6667, 0.3333, -3.325], ["N", 0.3333, 0.6667, 3.325], ["F", 0.0, 0.0, 0.0]], "relaxed_in": "r²SCAN+rVV10"}, "bulk_crystal": {"cell": {"a": 3.966, "c": 42.612}, "sites": [["Ba", "6c", 0, 0, 0.1118], ["Ba", "6c", 0, 0, 0.2918], ["N", "6c", 0, 0, 0.4105], ["F", "3a", 0, 0, 0]], "relaxed_in": "r²SCAN+rVV10", "starting_structure": "a guess, made by putting other elements into another crystal's structure, and relaxing or resizing it with learned potentials"}}, "values": {"exfoliation_energy_meV_per_Å2": 43.9, "exfoliation_energy_meV_per_atom": 85, "layer_band_gap_eV": 0.0, "layer_states_at_fermi_level_per_eV_per_atom": 0.37, "layer_work_function_eV": 3.12, "layer_magnetic_order": "none", "layer_thickness_between_outermost_nuclei_Å": 9.48, "layer_strain_when_freed_percent": -0.4, "layer_spacing_in_the_crystal_Å": 14.2, "shortest_contact_between_layers_Å": 5.21}, "ground_state": {"method": "r²SCAN+rVV10", "program": "dft", "energy_above_hull_meV_per_atom": 0, "magnetic_order": "none"}, "notes_on_the_results": {"notes": ["The shortest contact between the crystal's layers is Ba–Ba, which may be partly a chemical bond, unlike those in the van der Waals crystals of our tests."]}, "run_times": {"this_property": ["r²SCAN+rVV10 single point, 4 runs (7 atoms, 980 k-points): 14 to 24 s each on 16 vCPUs (AMD EPYC), summing to 71 s.", "r²SCAN+rVV10 single point, 2 runs (7 atoms, 196 k-points, cell with vacuum): 20 to 23 s each on 4 vCPUs (AMD EPYC).", "r²SCAN+rVV10 relaxation in a fixed cell, 3 runs (7 atoms, 196 k-points, cell with vacuum): from 30 s (4 steps) to 45 s (5 steps) on 16 vCPUs (AMD EPYC), summing to 1.9 min.", "r²SCAN+rVV10 single point with band energies (7 atoms, 196 k-points, bands at 121 k-points, cell with vacuum): 16 s on 16 vCPUs (AMD EPYC).", "Together these used 57 vCPU-minutes."]}}